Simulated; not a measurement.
{"material": "amorphous Si₀.₉Sn₀.₁O₂ on GaN", "family": "amorphous insulators on GaN and silicon carbide", "design": {"channel": "GaN", "host": "Si", "guest": "Sn", "share": 0.1, "nitrogen": 0}, "what": "one periodic stack of amorphous Si₀.₉Sn₀.₁O₂ and GaN(0001), with two interfaces", "formula": "Ga120Sn4H18N120O89Si36", "method": "Quenched from the melt with the learned potential PET-MAD, and partly relaxed in r²SCAN with the channel's inner planes held. The barriers use this stack's line-up, HSE06 edges for the channel, and dielectric-dependent PBE0 edges for the vibrating glass. The channel is two mirrored halves, whose backs are capped with hydrogen and face each other across a gap.", "check_against_measurements": {"summary": "Barriers for holes were compared with 18 photoemission values from three groups, mostly of simple oxides on GaN. A change of insulator within one group's values was 0.63 eV off, against 1.03 eV for predicting no change, but among the metal oxides alone it was hardly better than predicting no change. Barriers for electrons failed the same check (1.6 eV off, no better than no change), and oxynitrides, the interface's own dipole and the other properties are unchecked.", "properties": {"barrier for holes": {"bar": "missed, with an error in a change of 0.63 eV, where 0.5 was allowed and predicting no change gives 1.03", "least_change_taken_as_resolved": "0.65 eV"}}, "failed": {"barrier for electrons": "an error in a change of 1.63 eV, against a bar of 0.50 and 1.60 for predicting no change"}}, "known_limit": "Against 12 measured cases on GaN and SiC, ten of this method's conduction edges were within about 0.8 eV, as often high as low. MgO's was about 3 eV too low, and that of an oxide of Al and Ti 1.5 eV too high. So a change in the barrier for electrons between insulators was no better than predicting none.", "caveats": ["By our own rule, a cell is partly crystallised if its cations' strongest Bragg peak is over half a perfect crystal's. Glassy ones have 0.15 to 0.4 of it, and some lie between.", "The hybrid's gaps of these glasses can miss those of real films by about 2 eV either way. Silica's is 9.9 eV against a measured 8.9 (Afanas'ev and Stesmans, 2000), and MgO's barriers on GaN are 2.3 eV for holes and 0.1 for electrons, against a measured 1.2 and 2.8 (Supardan and colleagues, 2019)."], "against_photoemission": "This very pair wasn't compared. In the check's SiO₂ on GaN, the barrier for holes is within 0.1 eV of the median of 2 series of measurements (whose values span 1.2 eV). This design may miss by another amount.", "quench_ps": 13.8, "partly_crystallised": false, "strongest_bragg_peak_of_the_cations": 0.2, "barriers_ev": {"electrons": null, "holes": null}, "r2scan_gap_at_one_k_point_ev": 0.041, "largest_force_left_ev_angstrom": 0.074, "structure_from_learned_potential": {"lattice_angstrom": [[9.567, 5.524, 0.0], [-9.567, 5.524, 0.0], [0.0, 0.0, 48.362]], "sites_fractional": [["Ga", 0.0001, 0.4978, 0.5822], ["Ga", 0.1659, 0.8466, 0.5817], ["Ga", 0.0063, 0.0105, 0.582], ["Ga", 0.1769, 0.3303, 0.5798], ["Ga", 0.3231, 0.6583, 0.5802], ["Ga", 0.3452, 0.1702, 0.5841], ["Ga", 0.4994, 0.5049, 0.5797], ["Ga", 0.6725, 0.8246, 0.5789], ["Ga", 0.5204, 0.0072, 0.58], ["Ga", 0.671, 0.3446, 0.5793], ["Ga", 0.8379, 0.6661, 0.5789], ["Ga", 0.8329, 0.1562, 0.5827], ["N", 0.1635, 0.6731, 0.5688], ["N", 0.3457, 0.0014, 0.5687], ["N", 0.1771, 0.1624, 0.5666], ["N", 0.3317, 0.5007, 0.565], ["N", 0.5014, 0.8283, 0.5689], ["N", 0.4989, 0.3382, 0.5666], ["N", 0.6713, 0.6638, 0.5653], ["N", 0.8326, 0.9954, 0.5665], ["N", 0.676, 0.1781, 0.5667], ["N", 0.8411, 0.5032, 0.5658], ["N", 0.9998, 0.8397, 0.5664], ["N", 0.0026, 0.3282, 0.5691], ["Ga", 0.1653, 0.6678, 0.5276], ["Ga", 0.3349, 0.0009, 0.5278], ["Ga", 0.1684, 0.1652, 0.5271], ["Ga", 0.3331, 0.4996, 0.526], ["Ga", 0.4998, 0.8323, 0.5272], ["Ga", 0.4985, 0.3333, 0.527], ["Ga", 0.6672, 0.6659, 0.5259], ["Ga", 0.8342, 0.0001, 0.5267], ["Ga", 0.6684, 0.1688, 0.5267], ["Ga", 0.8345, 0.5004, 0.5264], ["Ga", 1.0, 0.8349, 0.5268], ["Ga", 0.0001, 0.3323, 0.5279], ["N", 0.0, 0.5, 0.5132], ["N", 0.1667, 0.8333, 0.5132], ["N", 0.0, 0.0, 0.5132], ["N", 0.1667, 0.3333, 0.5132], ["N", 0.3333, 0.6667, 0.5132], ["N", 0.3333, 0.1667, 0.5132], ["N", 0.5, 0.5, 0.5132], ["N", 0.6667, 0.8333, 0.5132], ["N", 0.5, 0.0, 0.5132], ["N", 0.6667, 0.3333, 0.5132], ["N", 0.8333, 0.6667, 0.5132], ["N", 0.8333, 0.1667, 0.5132], ["Ga", 0.0, 0.5, 0.4728], ["Ga", 0.1667, 0.8333, 0.4728], ["Ga", 0.0, 0.0, 0.4728], ["Ga", 0.1667, 0.3333, 0.4728], ["Ga", 0.3333, 0.6667, 0.4728], ["Ga", 0.3333, 0.1667, 0.4728], ["Ga", 0.5, 0.5, 0.4728], ["Ga", 0.6667, 0.8333, 0.4728], ["Ga", 0.5, 0.0, 0.4728], ["Ga", 0.6667, 0.3333, 0.4728], ["Ga", 0.8333, 0.6667, 0.4728], ["Ga", 0.8333, 0.1667, 0.4728], ["N", 0.1667, 0.6667, 0.4595], ["N", 0.3333, 1.0, 0.4595], ["N", 0.1667, 0.1667, 0.4595], ["N", 0.3333, 0.5, 0.4595], ["N", 0.5, 0.8333, 0.4595], ["N", 0.5, 0.3333, 0.4595], ["N", 0.6667, 0.6667, 0.4595], ["N", 0.8333, 1.0, 0.4595], ["N", 0.6667, 0.1667, 0.4595], ["N", 0.8333, 0.5, 0.4595], ["N", 0.0, 0.8333, 0.4595], ["N", 1.0, 0.3333, 0.4595], ["Ga", 0.1667, 0.6667, 0.4191], ["Ga", 0.3333, 1.0, 0.4191], ["Ga", 0.1667, 0.1667, 0.4191], ["Ga", 0.3333, 0.5, 0.4191], ["Ga", 0.5, 0.8333, 0.4191], ["Ga", 0.5, 0.3333, 0.4191], ["Ga", 0.6667, 0.6667, 0.4191], ["Ga", 0.8333, 1.0, 0.4191], ["Ga", 0.6667, 0.1667, 0.4191], ["Ga", 0.8333, 0.5, 0.4191], ["Ga", 0.0, 0.8333, 0.4191], ["Ga", 1.0, 0.3333, 0.4191], ["N", 0.0, 0.5, 0.4058], ["N", 0.1667, 0.8333, 0.4058], ["N", 0.0, 0.0, 0.4058], ["N", 0.1667, 0.3333, 0.4058], ["N", 0.3333, 0.6667, 0.4058], ["N", 0.3333, 0.1667, 0.4058], ["N", 0.5, 0.5, 0.4058], ["N", 0.6667, 0.8333, 0.4058], ["N", 0.5, 0.0, 0.4058], ["N", 0.6667, 0.3333, 0.4058], ["N", 0.8333, 0.6667, 0.4058], ["N", 0.8333, 0.1667, 0.4058], ["Ga", 0.0, 0.5, 0.3653], ["Ga", 0.1667, 0.8333, 0.3653], ["Ga", 0.0, 0.0, 0.3653], ["Ga", 0.1667, 0.3333, 0.3653], ["Ga", 0.3333, 0.6667, 0.3653], ["Ga", 0.3333, 0.1667, 0.3653], ["Ga", 0.5, 0.5, 0.3653], ["Ga", 0.6667, 0.8333, 0.3653], ["Ga", 0.5, 0.0, 0.3653], ["Ga", 0.6667, 0.3333, 0.3653], ["Ga", 0.8333, 0.6667, 0.3653], ["Ga", 0.8333, 0.1667, 0.3653], ["N", 0.1667, 0.6667, 0.3521], ["N", 0.3333, 1.0, 0.3521], ["N", 0.1667, 0.1667, 0.3521], ["N", 0.3333, 0.5, 0.3521], ["N", 0.5, 0.8333, 0.3521], ["N", 0.5, 0.3333, 0.3521], ["N", 0.6667, 0.6667, 0.3521], ["N", 0.8333, 1.0, 0.3521], ["N", 0.6667, 0.1667, 0.3521], ["N", 0.8333, 0.5, 0.3521], ["N", 0.0, 0.8333, 0.3521], ["N", 1.0, 0.3333, 0.3521], ["H", 0.3333, 1.0, 0.331], ["H", 0.1667, 0.1667, 0.331], ["H", 0.3333, 0.5, 0.331], ["H", 0.5, 0.8333, 0.331], ["H", 0.6667, 0.6667, 0.331], ["H", 0.6667, 0.1667, 0.331], ["H", 0.8333, 0.5, 0.331], ["H", 0.0, 0.8333, 0.331], ["H", 1.0, 0.3333, 0.331], ["Ga", 0.9931, 0.4936, 0.0011], ["Ga", 0.1664, 0.8317, 0.0039], ["Ga", 0.9977, 0.9969, 0.9999], ["Ga", 0.1641, 0.3313, 0.001], ["Ga", 0.3359, 0.6629, 0.0021], ["Ga", 0.3291, 0.1604, 0.9967], ["Ga", 0.4984, 0.4978, 0.0007], ["Ga", 0.6699, 0.8371, 0.9976], ["Ga", 0.4926, 0.9889, 0.9985], ["Ga", 0.6602, 0.3314, 0.9975], ["Ga", 0.8304, 0.6619, 0.0002], ["Ga", 0.8313, 0.1645, 0.0002], ["N", 0.1663, 0.6636, 0.0129], ["N", 0.3321, 0.9978, 0.0135], ["N", 0.1657, 0.1634, 0.0126], ["N", 0.3314, 0.4977, 0.0151], ["N", 0.501, 0.8297, 0.0137], ["N", 0.4918, 0.327, 0.0128], ["N", 0.6656, 0.6684, 0.0126], ["N", 0.8335, 0.9986, 0.014], ["N", 0.6579, 0.1613, 0.0115], ["N", 0.8257, 0.4935, 0.0139], ["N", 0.9994, 0.8288, 0.0137], ["N", 0.9975, 0.3303, 0.0141], ["Ga", 0.1666, 0.6657, 0.054], ["Ga", 0.3346, 0.0014, 0.0536], ["Ga", 0.1673, 0.1661, 0.0529], ["Ga", 0.3334, 0.4995, 0.0543], ["Ga", 0.5014, 0.8337, 0.0535], ["Ga", 0.4987, 0.3319, 0.0528], ["Ga", 0.6664, 0.6678, 0.0529], ["Ga", 0.8331, 0.9996, 0.0534], ["Ga", 0.6652, 0.1664, 0.0524], ["Ga", 0.8312, 0.4986, 0.0535], ["Ga", 0.9991, 0.8328, 0.0539], ["Ga", 0.9996, 0.3323, 0.0538], ["N", 0.0, 0.5, 0.0669], ["N", 0.1667, 0.8333, 0.0669], ["N", 0.0, 0.0, 0.0669], ["N", 0.1667, 0.3333, 0.0669], ["N", 0.3333, 0.6667, 0.0669], ["N", 0.3333, 0.1667, 0.0669], ["N", 0.5, 0.5, 0.0669], ["N", 0.6667, 0.8333, 0.0669], ["N", 0.5, 0.0, 0.0669], ["N", 0.6667, 0.3333, 0.0669], ["N", 0.8333, 0.6667, 0.0669], ["N", 0.8333, 0.1667, 0.0669], ["Ga", 0.0, 0.5, 0.1074], ["Ga", 0.1667, 0.8333, 0.1074], ["Ga", 0.0, 0.0, 0.1074], ["Ga", 0.1667, 0.3333, 0.1074], ["Ga", 0.3333, 0.6667, 0.1074], ["Ga", 0.3333, 0.1667, 0.1074], ["Ga", 0.5, 0.5, 0.1074], ["Ga", 0.6667, 0.8333, 0.1074], ["Ga", 0.5, 0.0, 0.1074], ["Ga", 0.6667, 0.3333, 0.1074], ["Ga", 0.8333, 0.6667, 0.1074], ["Ga", 0.8333, 0.1667, 0.1074], ["N", 0.1667, 0.6667, 0.1206], ["N", 0.3333, 1.0, 0.1206], ["N", 0.1667, 0.1667, 0.1206], ["N", 0.3333, 0.5, 0.1206], ["N", 0.5, 0.8333, 0.1206], ["N", 0.5, 0.3333, 0.1206], ["N", 0.6667, 0.6667, 0.1206], ["N", 0.8333, 1.0, 0.1206], ["N", 0.6667, 0.1667, 0.1206], ["N", 0.8333, 0.5, 0.1206], ["N", 0.0, 0.8333, 0.1206], ["N", 1.0, 0.3333, 0.1206], ["Ga", 0.1667, 0.6667, 0.1611], ["Ga", 0.3333, 1.0, 0.1611], ["Ga", 0.1667, 0.1667, 0.1611], ["Ga", 0.3333, 0.5, 0.1611], ["Ga", 0.5, 0.8333, 0.1611], ["Ga", 0.5, 0.3333, 0.1611], ["Ga", 0.6667, 0.6667, 0.1611], ["Ga", 0.8333, 1.0, 0.1611], ["Ga", 0.6667, 0.1667, 0.1611], ["Ga", 0.8333, 0.5, 0.1611], ["Ga", 0.0, 0.8333, 0.1611], ["Ga", 1.0, 0.3333, 0.1611], ["N", 0.0, 0.5, 0.1743], ["N", 0.1667, 0.8333, 0.1743], ["N", 0.0, 0.0, 0.1743], ["N", 0.1667, 0.3333, 0.1743], ["N", 0.3333, 0.6667, 0.1743], ["N", 0.3333, 0.1667, 0.1743], ["N", 0.5, 0.5, 0.1743], ["N", 0.6667, 0.8333, 0.1743], ["N", 0.5, 0.0, 0.1743], ["N", 0.6667, 0.3333, 0.1743], ["N", 0.8333, 0.6667, 0.1743], ["N", 0.8333, 0.1667, 0.1743], ["Ga", 0.0, 0.5, 0.2148], ["Ga", 0.1667, 0.8333, 0.2148], ["Ga", 0.0, 0.0, 0.2148], ["Ga", 0.1667, 0.3333, 0.2148], ["Ga", 0.3333, 0.6667, 0.2148], ["Ga", 0.3333, 0.1667, 0.2148], ["Ga", 0.5, 0.5, 0.2148], ["Ga", 0.6667, 0.8333, 0.2148], ["Ga", 0.5, 0.0, 0.2148], ["Ga", 0.6667, 0.3333, 0.2148], ["Ga", 0.8333, 0.6667, 0.2148], ["Ga", 0.8333, 0.1667, 0.2148], ["N", 0.1667, 0.6667, 0.228], ["N", 0.3333, 1.0, 0.228], ["N", 0.1667, 0.1667, 0.228], ["N", 0.3333, 0.5, 0.228], ["N", 0.5, 0.8333, 0.228], ["N", 0.5, 0.3333, 0.228], ["N", 0.6667, 0.6667, 0.228], ["N", 0.8333, 1.0, 0.228], ["N", 0.6667, 0.1667, 0.228], ["N", 0.8333, 0.5, 0.228], ["N", 0.0, 0.8333, 0.228], ["N", 1.0, 0.3333, 0.228], ["H", 0.3333, 1.0, 0.2491], ["H", 0.1667, 0.1667, 0.2491], ["H", 0.3333, 0.5, 0.2491], ["H", 0.5, 0.8333, 0.2491], ["H", 0.6667, 0.6667, 0.2491], ["H", 0.6667, 0.1667, 0.2491], ["H", 0.8333, 0.5, 0.2491], ["H", 0.0, 0.8333, 0.2491], ["H", 1.0, 0.3333, 0.2491], ["O", 0.5339, 0.7744, 0.8709], ["O", 0.2188, 0.8024, 0.7142], ["Si", 0.6587, 0.9297, 0.6335], ["O", 0.9892, 0.3387, 0.8435], ["Si", 0.9729, 0.9665, 0.9311], ["Si", 0.0362, 0.575, 0.938], ["O", 0.0595, 0.9821, 0.8369], ["O", 0.0933, 0.3048, 0.8885], ["O", 0.4212, 0.7835, 0.7421], ["O", 0.7492, 0.8565, 0.6222], ["Si", 0.2663, 0.8119, 0.6817], ["Si", 0.3848, 0.7367, 0.882], ["O", 0.8868, 0.3883, 0.6778], ["Si", 0.3338, 0.4883, 0.9513], ["Sn", 0.9239, 0.3022, 0.8055], ["O", 0.8882, 0.8069, 0.9187], ["Si", 0.3131, 0.8053, 0.8259], ["O", 0.8752, 0.0323, 0.9232], ["O", 0.3315, 0.8384, 0.8631], ["Si", 0.8229, 0.649, 0.9309], ["O", 0.5006, 0.3899, 0.6549], ["O", 0.2136, 0.9058, 0.6655], ["Si", 0.5468, 0.2988, 0.6355], ["O", 0.3062, 0.0375, 0.8518], ["O", 0.9293, 0.5978, 0.9197], ["Sn", 0.3448, 0.2404, 0.7712], ["O", 0.0241, 0.1609, 0.8082], ["O", 0.6767, 0.0446, 0.6104], ["O", 0.9856, 0.9636, 0.964], ["Si", 0.078, 0.6512, 0.7883], ["Si", 0.1206, 0.2167, 0.6343], ["O", 0.3262, 0.0126, 0.9073], ["O", 0.705, 0.5465, 0.7457], ["Sn", 0.5386, 0.6977, 0.8325], ["O", 0.9124, 0.0824, 0.8592], ["O", 0.383, 0.7837, 0.9138], ["O", 0.5179, 0.1926, 0.7845], ["Si", 0.3345, 0.7792, 0.9455], ["O", 0.3233, 0.48, 0.9182], ["O", 0.0211, 0.4977, 0.7987], ["O", 0.764, 0.702, 0.7909], ["Si", 0.5874, 0.3592, 0.9304], ["O", 0.1438, 0.929, 0.6138], ["Si", 0.8109, 0.7598, 0.639], ["O", 0.1883, 0.6859, 0.764], ["O", 0.5461, 0.08, 0.8764], ["O", 0.699, 0.9846, 0.6646], ["O", 0.6528, 0.9251, 0.7171], ["O", 0.1927, 0.6532, 0.6699], ["O", 0.8449, 0.6815, 0.6158], ["O", 0.671, 0.1477, 0.6999], ["O", 0.6714, 0.8841, 0.9614], ["O", 0.3404, 0.9592, 0.7588], ["O", 0.2728, 0.5954, 0.6174], ["Si", 0.1906, 0.4598, 0.9], ["Si", 0.948, 0.0319, 0.8311], ["Si", 0.6338, 0.3011, 0.8079], ["O", 0.9894, 0.1171, 0.6127], ["O", 0.6798, 0.382, 0.7051], ["O", 0.831, 0.6589, 0.9638], ["Si", 0.608, 0.9875, 0.6907], ["O", 0.665, 0.3998, 0.6141], ["Si", 0.3793, 0.0043, 0.8767], ["O", 0.4749, 0.5072, 0.8485], ["O", 0.4971, 0.8077, 0.6328], ["O", 0.6137, 0.3318, 0.962], ["O", 0.8217, 0.2256, 0.8863], ["O", 0.4594, 0.3088, 0.7385], ["Si", 0.2883, 0.8071, 0.7433], ["O", 0.4294, 0.9475, 0.8104], ["O", 0.1689, 0.7311, 0.9477], ["Si", 0.5409, 0.5351, 0.6699], ["O", 0.1584, 0.7599, 0.8145], ["O", 0.4399, 0.8984, 0.6841], ["O", 0.6201, 0.2409, 0.6569], ["O", 0.9686, 0.484, 0.9649], ["Si", 0.4702, 0.0262, 0.7805], ["O", 0.7296, 0.4496, 0.7935], ["Si", 0.1218, 0.9514, 0.6462], ["O", 0.255, 0.0838, 0.7987], ["Si", 0.7218, 0.2953, 0.6837], ["O", 0.2596, 0.5801, 0.8766], ["O", 0.9663, 0.4723, 0.6187], ["O", 0.1942, 0.3626, 0.9644], ["Sn", 0.0531, 0.471, 0.653], ["O", 0.0835, 0.3093, 0.6551], ["O", 0.8275, 0.1626, 0.9635], ["Si", 0.7861, 0.5872, 0.7746], ["O", 0.9242, 0.9712, 0.7681], ["O", 0.2475, 0.3219, 0.6141], ["O", 0.9271, 0.2221, 0.7687], ["O", 0.3398, 0.644, 0.9616], ["O", 0.5162, 0.5998, 0.6121], ["O", 0.2952, 0.0897, 0.9615], ["Si", 0.292, 0.1135, 0.9284], ["O", 0.4224, 0.5779, 0.6626], ["Si", 0.7863, 0.8537, 0.7846], ["Si", 0.5846, 0.8896, 0.7473], ["O", 0.6479, 0.0476, 0.923], ["O", 0.1611, 0.1134, 0.6513], ["O", 0.4182, 0.2739, 0.9228], ["O", 0.4181, 0.9117, 0.9646], ["O", 0.3493, 0.6842, 0.8239], ["O", 0.4757, 0.5071, 0.9638], ["O", 0.5438, 0.3151, 0.8326], ["O", 0.4195, 0.1719, 0.6187], ["O", 0.0991, 0.4999, 0.9195], ["Si", 0.0133, 0.1399, 0.773], ["O", 0.8043, 0.9206, 0.8158], ["O", 0.6551, 0.2888, 0.911], ["O", 0.9544, 0.666, 0.7738], ["O", 0.5982, 0.0203, 0.7658], ["O", 0.4219, 0.3992, 0.7972], ["O", 0.6662, 0.5254, 0.9221], ["Si", 0.2254, 0.0876, 0.8312], ["O", 0.9557, 0.8615, 0.655], ["O", 0.2793, 0.2474, 0.8408], ["O", 0.5412, 0.5175, 0.7033], ["O", 0.6945, 0.6647, 0.6616], ["O", 0.7262, 0.2318, 0.8157], ["O", 0.162, 0.2094, 0.7583], ["Si", 0.5943, 0.4357, 0.7231], ["Si", 0.7549, 0.0282, 0.9434], ["Si", 0.9525, 0.2382, 0.8698], ["O", 0.6499, 0.8212, 0.7673], ["Si", 0.6692, 0.161, 0.8997], ["O", 0.1323, 0.0656, 0.9191], ["Si", 0.4202, 0.6355, 0.6318], ["Si", 0.4311, 0.3727, 0.8302]]}, "structure_after_r2scan": {"lattice_angstrom": [[9.567, 5.524, 0.0], [-9.567, 5.524, 0.0], [0.0, 0.0, 48.362]], "sites_fractional": [["Ga", 0.0008, 0.5004, 0.5818], ["Ga", 0.1655, 0.8497, 0.5811], ["Ga", 0.0083, 0.0116, 0.5822], ["Ga", 0.177, 0.3334, 0.5796], ["Ga", 0.3237, 0.6606, 0.5803], ["Ga", 0.3457, 0.172, 0.5839], ["Ga", 0.5, 0.5072, 0.5796], ["Ga", 0.6728, 0.8271, 0.5785], ["Ga", 0.5207, 0.0082, 0.5799], ["Ga", 0.6716, 0.345, 0.5792], ["Ga", 0.8378, 0.6678, 0.5787], ["Ga", 0.836, 0.1574, 0.5831], ["N", 0.1643, 0.6754, 0.5687], ["N", 0.3458, 0.0035, 0.5689], ["N", 0.1774, 0.1648, 0.5668], ["N", 0.3325, 0.5031, 0.565], ["N", 0.5015, 0.8298, 0.5688], ["N", 0.4994, 0.3399, 0.5667], ["N", 0.6711, 0.6653, 0.5653], ["N", 0.8341, 0.9967, 0.5665], ["N", 0.6768, 0.1786, 0.5668], ["N", 0.8405, 0.5042, 0.5658], ["N", 0.9992, 0.84, 0.566], ["N", 0.0029, 0.3308, 0.5689], ["Ga", 0.1655, 0.6681, 0.5275], ["Ga", 0.335, 0.0011, 0.5276], ["Ga", 0.1682, 0.1656, 0.527], ["Ga", 0.3332, 0.4999, 0.5259], ["Ga", 0.4997, 0.8324, 0.5271], ["Ga", 0.4987, 0.3337, 0.5269], ["Ga", 0.6672, 0.6661, 0.5258], ["Ga", 0.8344, 0.0003, 0.5266], ["Ga", 0.6687, 0.169, 0.5267], ["Ga", 0.8344, 0.5006, 0.5263], ["Ga", 0.9996, 0.8347, 0.5265], ["Ga", 0.9998, 0.3325, 0.5278], ["N", 0.0, 0.5, 0.5132], ["N", 0.1667, 0.8333, 0.5132], ["N", 0.0, 0.0, 0.5132], ["N", 0.1667, 0.3333, 0.5132], ["N", 0.3333, 0.6667, 0.5132], ["N", 0.3333, 0.1667, 0.5132], ["N", 0.5, 0.5, 0.5132], ["N", 0.6667, 0.8333, 0.5132], ["N", 0.5, 0.0, 0.5132], ["N", 0.6667, 0.3333, 0.5132], ["N", 0.8333, 0.6667, 0.5132], ["N", 0.8333, 0.1667, 0.5132], ["Ga", 0.0, 0.5, 0.4728], ["Ga", 0.1667, 0.8333, 0.4728], ["Ga", 0.0, 0.0, 0.4728], ["Ga", 0.1667, 0.3333, 0.4728], ["Ga", 0.3333, 0.6667, 0.4728], ["Ga", 0.3333, 0.1667, 0.4728], ["Ga", 0.5, 0.5, 0.4728], ["Ga", 0.6667, 0.8333, 0.4728], ["Ga", 0.5, 0.0, 0.4728], ["Ga", 0.6667, 0.3333, 0.4728], ["Ga", 0.8333, 0.6667, 0.4728], ["Ga", 0.8333, 0.1667, 0.4728], ["N", 0.1667, 0.6667, 0.4595], ["N", 0.3333, 1.0, 0.4595], ["N", 0.1667, 0.1667, 0.4595], ["N", 0.3333, 0.5, 0.4595], ["N", 0.5, 0.8333, 0.4595], ["N", 0.5, 0.3333, 0.4595], ["N", 0.6667, 0.6667, 0.4595], ["N", 0.8333, 1.0, 0.4595], ["N", 0.6667, 0.1667, 0.4595], ["N", 0.8333, 0.5, 0.4595], ["N", 0.0, 0.8333, 0.4595], ["N", 1.0, 0.3333, 0.4595], ["Ga", 0.1667, 0.6667, 0.4191], ["Ga", 0.3333, 1.0, 0.4191], ["Ga", 0.1667, 0.1667, 0.4191], ["Ga", 0.3333, 0.5, 0.4191], ["Ga", 0.5, 0.8333, 0.4191], ["Ga", 0.5, 0.3333, 0.4191], ["Ga", 0.6667, 0.6667, 0.4191], ["Ga", 0.8333, 1.0, 0.4191], ["Ga", 0.6667, 0.1667, 0.4191], ["Ga", 0.8333, 0.5, 0.4191], ["Ga", 0.0, 0.8333, 0.4191], ["Ga", 1.0, 0.3333, 0.4191], ["N", 0.0, 0.5, 0.4058], ["N", 0.1667, 0.8333, 0.4058], ["N", 0.0, 0.0, 0.4058], ["N", 0.1667, 0.3333, 0.4058], ["N", 0.3333, 0.6667, 0.4058], ["N", 0.3333, 0.1667, 0.4058], ["N", 0.5, 0.5, 0.4058], ["N", 0.6667, 0.8333, 0.4058], ["N", 0.5, 0.0, 0.4058], ["N", 0.6667, 0.3333, 0.4058], ["N", 0.8333, 0.6667, 0.4058], ["N", 0.8333, 0.1667, 0.4058], ["Ga", 0.0, 0.5, 0.3653], ["Ga", 0.1667, 0.8333, 0.3653], ["Ga", 0.0, 0.0, 0.3653], ["Ga", 0.1667, 0.3333, 0.3653], ["Ga", 0.3333, 0.6667, 0.3653], ["Ga", 0.3333, 0.1667, 0.3653], ["Ga", 0.5, 0.5, 0.3653], ["Ga", 0.6667, 0.8333, 0.3653], ["Ga", 0.5, 0.0, 0.3653], ["Ga", 0.6667, 0.3333, 0.3653], ["Ga", 0.8333, 0.6667, 0.3653], ["Ga", 0.8333, 0.1667, 0.3653], ["N", 0.1667, 0.6667, 0.3521], ["N", 0.3333, 1.0, 0.3521], ["N", 0.1667, 0.1667, 0.3521], ["N", 0.3333, 0.5, 0.3521], ["N", 0.5, 0.8333, 0.3521], ["N", 0.5, 0.3333, 0.3521], ["N", 0.6667, 0.6667, 0.3521], ["N", 0.8333, 1.0, 0.3521], ["N", 0.6667, 0.1667, 0.3521], ["N", 0.8333, 0.5, 0.3521], ["N", 0.0, 0.8333, 0.3521], ["N", 1.0, 0.3333, 0.3521], ["H", 0.3333, 1.0, 0.331], ["H", 0.1667, 0.1667, 0.331], ["H", 0.3333, 0.5, 0.331], ["H", 0.5, 0.8333, 0.331], ["H", 0.6667, 0.6667, 0.331], ["H", 0.6667, 0.1667, 0.331], ["H", 0.8333, 0.5, 0.331], ["H", 0.0, 0.8333, 0.331], ["H", 1.0, 0.3333, 0.331], ["Ga", 0.993, 0.495, 0.0005], ["Ga", 0.1654, 0.8331, 0.0043], ["Ga", 0.9972, 0.9977, 1.0], ["Ga", 0.1635, 0.332, 0.0008], ["Ga", 0.3351, 0.664, 0.0027], ["Ga", 0.3282, 0.1606, 0.9973], ["Ga", 0.4985, 0.4992, 0.0006], ["Ga", 0.6696, 0.8393, 0.9973], ["Ga", 0.4923, 0.9908, 0.9989], ["Ga", 0.6591, 0.3321, 0.9977], ["Ga", 0.8298, 0.6635, 0.0002], ["Ga", 0.831, 0.166, 0.0001], ["N", 0.1656, 0.6649, 0.0128], ["N", 0.3318, 0.9988, 0.0136], ["N", 0.1653, 0.1646, 0.0124], ["N", 0.3313, 0.4984, 0.0148], ["N", 0.501, 0.8311, 0.0134], ["N", 0.492, 0.3285, 0.0126], ["N", 0.6653, 0.6699, 0.0123], ["N", 0.8331, 1.0, 0.0136], ["N", 0.6582, 0.163, 0.0114], ["N", 0.8262, 0.4948, 0.0134], ["N", 0.9983, 0.8301, 0.0137], ["N", 0.9974, 0.3318, 0.0137], ["Ga", 0.1663, 0.6656, 0.0541], ["Ga", 0.3346, 0.0016, 0.0539], ["Ga", 0.1671, 0.1664, 0.0529], ["Ga", 0.3333, 0.4993, 0.0543], ["Ga", 0.5017, 0.8339, 0.0535], ["Ga", 0.4987, 0.3322, 0.0529], ["Ga", 0.6663, 0.668, 0.0529], ["Ga", 0.8329, 0.9997, 0.0534], ["Ga", 0.6653, 0.1667, 0.0525], ["Ga", 0.8314, 0.4987, 0.0533], ["Ga", 0.9988, 0.833, 0.0541], ["Ga", 0.9996, 0.3326, 0.0537], ["N", 0.0, 0.5, 0.0669], ["N", 0.1667, 0.8333, 0.0669], ["N", 0.0, 0.0, 0.0669], ["N", 0.1667, 0.3333, 0.0669], ["N", 0.3333, 0.6667, 0.0669], ["N", 0.3333, 0.1667, 0.0669], ["N", 0.5, 0.5, 0.0669], ["N", 0.6667, 0.8333, 0.0669], ["N", 0.5, 0.0, 0.0669], ["N", 0.6667, 0.3333, 0.0669], ["N", 0.8333, 0.6667, 0.0669], ["N", 0.8333, 0.1667, 0.0669], ["Ga", 0.0, 0.5, 0.1074], ["Ga", 0.1667, 0.8333, 0.1074], ["Ga", 0.0, 0.0, 0.1074], ["Ga", 0.1667, 0.3333, 0.1074], ["Ga", 0.3333, 0.6667, 0.1074], ["Ga", 0.3333, 0.1667, 0.1074], ["Ga", 0.5, 0.5, 0.1074], ["Ga", 0.6667, 0.8333, 0.1074], ["Ga", 0.5, 0.0, 0.1074], ["Ga", 0.6667, 0.3333, 0.1074], ["Ga", 0.8333, 0.6667, 0.1074], ["Ga", 0.8333, 0.1667, 0.1074], ["N", 0.1667, 0.6667, 0.1206], ["N", 0.3333, 1.0, 0.1206], ["N", 0.1667, 0.1667, 0.1206], ["N", 0.3333, 0.5, 0.1206], ["N", 0.5, 0.8333, 0.1206], ["N", 0.5, 0.3333, 0.1206], ["N", 0.6667, 0.6667, 0.1206], ["N", 0.8333, 1.0, 0.1206], ["N", 0.6667, 0.1667, 0.1206], ["N", 0.8333, 0.5, 0.1206], ["N", 0.0, 0.8333, 0.1206], ["N", 1.0, 0.3333, 0.1206], ["Ga", 0.1667, 0.6667, 0.1611], ["Ga", 0.3333, 1.0, 0.1611], ["Ga", 0.1667, 0.1667, 0.1611], ["Ga", 0.3333, 0.5, 0.1611], ["Ga", 0.5, 0.8333, 0.1611], ["Ga", 0.5, 0.3333, 0.1611], ["Ga", 0.6667, 0.6667, 0.1611], ["Ga", 0.8333, 1.0, 0.1611], ["Ga", 0.6667, 0.1667, 0.1611], ["Ga", 0.8333, 0.5, 0.1611], ["Ga", 0.0, 0.8333, 0.1611], ["Ga", 1.0, 0.3333, 0.1611], ["N", 0.0, 0.5, 0.1743], ["N", 0.1667, 0.8333, 0.1743], ["N", 0.0, 0.0, 0.1743], ["N", 0.1667, 0.3333, 0.1743], ["N", 0.3333, 0.6667, 0.1743], ["N", 0.3333, 0.1667, 0.1743], ["N", 0.5, 0.5, 0.1743], ["N", 0.6667, 0.8333, 0.1743], ["N", 0.5, 0.0, 0.1743], ["N", 0.6667, 0.3333, 0.1743], ["N", 0.8333, 0.6667, 0.1743], ["N", 0.8333, 0.1667, 0.1743], ["Ga", 0.0, 0.5, 0.2148], ["Ga", 0.1667, 0.8333, 0.2148], ["Ga", 0.0, 0.0, 0.2148], ["Ga", 0.1667, 0.3333, 0.2148], ["Ga", 0.3333, 0.6667, 0.2148], ["Ga", 0.3333, 0.1667, 0.2148], ["Ga", 0.5, 0.5, 0.2148], ["Ga", 0.6667, 0.8333, 0.2148], ["Ga", 0.5, 0.0, 0.2148], ["Ga", 0.6667, 0.3333, 0.2148], ["Ga", 0.8333, 0.6667, 0.2148], ["Ga", 0.8333, 0.1667, 0.2148], ["N", 0.1667, 0.6667, 0.228], ["N", 0.3333, 1.0, 0.228], ["N", 0.1667, 0.1667, 0.228], ["N", 0.3333, 0.5, 0.228], ["N", 0.5, 0.8333, 0.228], ["N", 0.5, 0.3333, 0.228], ["N", 0.6667, 0.6667, 0.228], ["N", 0.8333, 1.0, 0.228], ["N", 0.6667, 0.1667, 0.228], ["N", 0.8333, 0.5, 0.228], ["N", 0.0, 0.8333, 0.228], ["N", 1.0, 0.3333, 0.228], ["H", 0.3333, 1.0, 0.2491], ["H", 0.1667, 0.1667, 0.2491], ["H", 0.3333, 0.5, 0.2491], ["H", 0.5, 0.8333, 0.2491], ["H", 0.6667, 0.6667, 0.2491], ["H", 0.6667, 0.1667, 0.2491], ["H", 0.8333, 0.5, 0.2491], ["H", 0.0, 0.8333, 0.2491], ["H", 1.0, 0.3333, 0.2491], ["O", 0.5464, 0.7864, 0.8728], ["O", 0.2216, 0.8221, 0.7129], ["Si", 0.6597, 0.9309, 0.6338], ["O", 0.9907, 0.3456, 0.8424], ["Si", 0.9746, 0.9695, 0.9311], ["Si", 0.0407, 0.5829, 0.9372], ["O", 0.0546, 0.9846, 0.8391], ["O", 0.0968, 0.3137, 0.887], ["O", 0.412, 0.7932, 0.7433], ["O", 0.7509, 0.8584, 0.6226], ["Si", 0.2693, 0.8244, 0.6807], ["Si", 0.3922, 0.7437, 0.8832], ["O", 0.8849, 0.4003, 0.6775], ["Si", 0.3338, 0.4915, 0.9515], ["Sn", 0.9192, 0.3021, 0.8051], ["O", 0.8874, 0.8103, 0.9182], ["Si", 0.3245, 0.8102, 0.8262], ["O", 0.8791, 0.0376, 0.9227], ["O", 0.3415, 0.8422, 0.8626], ["Si", 0.8232, 0.6529, 0.931], ["O", 0.5036, 0.3947, 0.6557], ["O", 0.2193, 0.9176, 0.6634], ["Si", 0.5458, 0.301, 0.6361], ["O", 0.3038, 0.0345, 0.8519], ["O", 0.9298, 0.6024, 0.9194], ["Sn", 0.3397, 0.2423, 0.7725], ["O", 0.0132, 0.1527, 0.8089], ["O", 0.6768, 0.0445, 0.6105], ["O", 0.9889, 0.9671, 0.9637], ["Si", 0.0742, 0.6519, 0.7886], ["Si", 0.1143, 0.2224, 0.6342], ["O", 0.3308, 0.0182, 0.9072], ["O", 0.7097, 0.5462, 0.7469], ["Sn", 0.5482, 0.7017, 0.837], ["O", 0.9031, 0.0885, 0.8593], ["O", 0.3875, 0.7904, 0.914], ["O", 0.5133, 0.1985, 0.7853], ["Si", 0.338, 0.7844, 0.9461], ["O", 0.3243, 0.4855, 0.9182], ["O", 0.0206, 0.4917, 0.7932], ["O", 0.7352, 0.6928, 0.7916], ["Si", 0.5867, 0.3638, 0.9306], ["O", 0.137, 0.9411, 0.6125], ["Si", 0.8112, 0.7616, 0.6391], ["O", 0.1697, 0.6993, 0.7617], ["O", 0.55, 0.0846, 0.8754], ["O", 0.7004, 0.9855, 0.6649], ["O", 0.6453, 0.9241, 0.7175], ["O", 0.1938, 0.6641, 0.6697], ["O", 0.8427, 0.6828, 0.6157], ["O", 0.6792, 0.153, 0.6998], ["O", 0.675, 0.8859, 0.9605], ["O", 0.3352, 0.9726, 0.7587], ["O", 0.2743, 0.5989, 0.6176], ["Si", 0.1956, 0.4675, 0.8993], ["Si", 0.9402, 0.0298, 0.8328], ["Si", 0.6296, 0.2993, 0.8093], ["O", 0.9849, 0.1232, 0.6123], ["O", 0.6731, 0.3791, 0.7061], ["O", 0.8331, 0.6624, 0.9636], ["Si", 0.6098, 0.9921, 0.6906], ["O", 0.6638, 0.3978, 0.6142], ["Si", 0.3835, 0.0098, 0.8769], ["O", 0.4897, 0.5124, 0.8492], ["O", 0.4987, 0.8085, 0.6331], ["O", 0.6185, 0.3366, 0.9615], ["O", 0.8238, 0.2413, 0.8856], ["O", 0.4561, 0.317, 0.7401], ["Si", 0.2814, 0.8212, 0.7427], ["O", 0.4276, 0.9537, 0.8098], ["O", 0.1731, 0.7391, 0.9464], ["Si", 0.5427, 0.539, 0.6707], ["O", 0.1657, 0.7463, 0.8156], ["O", 0.4425, 0.9088, 0.6833], ["O", 0.6183, 0.2421, 0.6575], ["O", 0.9806, 0.488, 0.9637], ["Si", 0.4659, 0.0338, 0.7802], ["O", 0.7244, 0.4499, 0.7958], ["Si", 0.1207, 0.96, 0.6456], ["O", 0.2485, 0.0875, 0.8005], ["Si", 0.7214, 0.2998, 0.6841], ["O", 0.2758, 0.5864, 0.8752], ["O", 0.9698, 0.483, 0.6186], ["O", 0.1931, 0.3649, 0.9638], ["Sn", 0.0527, 0.4804, 0.6531], ["O", 0.077, 0.3156, 0.6549], ["O", 0.8281, 0.1652, 0.9631], ["Si", 0.778, 0.5867, 0.777], ["O", 0.9161, 0.9629, 0.7699], ["O", 0.2425, 0.3263, 0.6143], ["O", 0.9168, 0.2122, 0.7693], ["O", 0.34, 0.647, 0.9614], ["O", 0.5156, 0.599, 0.6124], ["O", 0.2974, 0.0936, 0.9614], ["Si", 0.2932, 0.1175, 0.9288], ["O", 0.4235, 0.58, 0.663], ["Si", 0.7745, 0.8514, 0.7856], ["Si", 0.5771, 0.8968, 0.7476], ["O", 0.6536, 0.0522, 0.9217], ["O", 0.1539, 0.1191, 0.6514], ["O", 0.4173, 0.2786, 0.9226], ["O", 0.4263, 0.9197, 0.9639], ["O", 0.381, 0.7031, 0.8218], ["O", 0.4753, 0.5073, 0.9633], ["O", 0.5398, 0.31, 0.8344], ["O", 0.4162, 0.1769, 0.6192], ["O", 0.1033, 0.5159, 0.916], ["Si", 0.0053, 0.1332, 0.774], ["O", 0.7922, 0.9105, 0.8181], ["O", 0.6496, 0.2916, 0.9101], ["O", 0.9456, 0.6759, 0.7805], ["O", 0.5938, 0.0326, 0.7645], ["O", 0.4196, 0.4, 0.7989], ["O", 0.6666, 0.5297, 0.9215], ["Si", 0.2212, 0.0897, 0.8332], ["O", 0.9567, 0.8632, 0.655], ["O", 0.2793, 0.2509, 0.843], ["O", 0.5451, 0.5236, 0.7042], ["O", 0.696, 0.6674, 0.662], ["O", 0.7213, 0.2274, 0.8153], ["O", 0.1548, 0.2039, 0.7596], ["Si", 0.5936, 0.4384, 0.7243], ["Si", 0.7578, 0.0314, 0.9431], ["Si", 0.9525, 0.2482, 0.8696], ["O", 0.6405, 0.8319, 0.7693], ["Si", 0.6711, 0.1678, 0.8996], ["O", 0.1338, 0.0664, 0.9184], ["Si", 0.4211, 0.6365, 0.632], ["Si", 0.4313, 0.3712, 0.8316]]}, "definitions": "The barrier for holes is the channel's valence edge less the insulator's, and that for electrons is the insulator's conduction edge less the channel's. By our own rule, the glass's valence edge passes over one filled level for every 20 anions, which in oxides usually puts it 0.2 to 0.7 eV under the highest, and with nitrogen can put it further. Its conduction edge passes over up to as many empty levels that are spread over fewer than ten atoms.", "notes_on_the_results": {"why_null": "Most of this design's stacks have no gap, so charge can cross their interfaces and pin the line-up. The mean barriers are left null, as are those of each stack with no gap."}, "run_times": ["r²SCAN and HSE06 on the channel's crystal (4 atoms): 11 s on 16 vCPUs (Intel Xeon).", "melt, quench and vibrations of the glass with PET-MAD, 6 runs (117 atoms): 1,488 to 1,783 s each on 4 vCPUs (Intel Xeon).", "r²SCAN relaxation of the glass in the DFT code, 6 runs (117 atoms): 205 to 580 s each on 16 vCPUs (AMD EPYC, Intel Xeon).", "levels of the glass in the DFT code, once with HSE06 and twice with dielectric-dependent PBE0, 6 runs (117 atoms): 222 to 464 s each on 16 vCPUs (AMD EPYC).", "melt and quench of the insulator on the channel with PET-MAD, 10 runs (297 atoms): 711 to 2,022 s each on 16 vCPUs (AMD EPYC, Intel Xeon).", "r²SCAN relaxation of the stack in the DFT code, 10 runs (387 atoms): 517 to 1,446 s each on 16 vCPUs (AMD EPYC, Intel Xeon)."]}